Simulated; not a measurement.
{"formula": "K3PuO4(OH)2·2H2O", "space_group": "P2_1/c", "property": "lattice thermal conductivity", "of": {"temperature_K": 600}, "method": {"name": "the phonons' Boltzmann equation with three-phonon, four-phonon and isotope scattering but none by spins, and wave-like tunnelling between branches, on forces from r²SCAN", "program": "The DFT code, phono3py 4.13 and FourPhonon 1.3, with our own scripts for the force constants", "known_error": "In our tests near 300 K, some in PBEsol, crystals that were too anharmonic for this method or had imaginary modes came out at 0.3 to 4 times the measured value."}, "notes": ["The crystal is taken as perfectly ordered, and any mixing of its elements on one kind of site, as in a solid solution, would usually lower the conductivity, and greatly if their masses differ widely.", "The forces are those of the ferromagnetic state that was calculated, at 0 K. Heat that the spins carry is left out, and so is their scattering of phonons. That scattering would lower the lattice's part, above all where the spins are disordered. In our test at 300 K, MnF₂, MnO and MnTe, and NiO and Fe₂O₃ with a U, came out at 0.7 to 1.4 times their measured conductivities, but Cr₂O₃ at 3.4 times.", "An element's sites are numbered in the order in which the structure lists them.", "Pu is taken as one isotope, and the defects that radioactive decay leaves in a real crystal, which lower its conductivity, are left out.", "Wavevectors q are in the reciprocal axes of the conventional cell.", "The vibrations are calculated without spin–orbit coupling, which can shift them with such heavy atoms.", "We haven't tested the vibrations of any compound of Np, Pu, Am or Cm against measurement.", "The remaining notes are on the crystal's structure and ground state.", "A partly filled 5f shell has several states in r²SCAN, and a calculation can end in one that is up to 0.1 eV per atom above the lowest, with another gap and another ranking of the magnetic orders.", "r²SCAN puts the filled 5f levels of plutonium too high and the empty ones too low, so the real gap may be much wider than r²SCAN's, as it was by 1.5 to 2 eV in our tests of three dioxides.", "With spin–orbit coupling a gap in r²SCAN is usually too narrow, so it needn't be nearer the real one than the gap without.", "r²SCAN can choose the wrong magnetic order, or give one to a crystal that really has none."], "caution": "Some of these results are doubtful; see the notes after them.", "values": {"conductivity_W_per_m_K": null}, "structure": {"cell": {"a": 7.774, "b": 8.332, "c": 7.693, "beta": 119.37}, "sites": [["K", "2a", 0, 0, 0], ["K", "4e", 0.4123, 0.1954, 0.4589], ["Pu", "2c", 0, 0, 0.5], ["O", "4e", 0.133, 0.1946, 0.5782], ["O", "4e", 0.1706, 0.5651, 0.9039], ["O", "4e", 0.2241, 0.604, 0.32], ["O", "4e", 0.4458, 0.5028, 0.6883], ["H", "4e", 0.1902, 0.7147, 0.3313], ["H", "4e", 0.3628, 0.5404, 0.5477], ["H", "4e", 0.4304, 0.5374, 0.3016]], "relaxed_in": "r²SCAN", "starting_structure": "a calculated one from the Materials Project"}, "ground_state": {"method": "r²SCAN", "program": "dft", "energy_above_hull_meV_per_atom": 0, "magnetic_order": "ferromagnetic", "kind_of_order_is_decided_in_this_method": false}, "notes_on_the_results": {"notes": ["The conductivity isn't settled, since the calculation gives its phonons a mean width of 24.2% of their frequencies, counting none as over 100%, which is too wide for the method, whose limit is 8%. That width may be the method's error, since the crystal has stiff bonds, with phonons up to 3572 cm⁻¹, and where such bonds swing, as in a molecular ion, this method can overstate four-phonon scattering. Without four-phonon scattering, whose calculated rates are unsure once they are so high, the mean width would be 7.3%. The fitted force constants give no imaginary phonon.", "The solution itself came to 1.19 W/(m K), as a mean over directions. That and the figures below may be far off, and count as no values. In our tests, crystals that were too anharmonic mostly came out at 0.4 to 0.9 times their measured conductivities, but CuI at 4 times. The force constants were fitted to the forces in 70 randomly displaced supercells, with Born charges found by perturbation theory with PBEsol+U, on the crystal as relaxed in that, with a U of 4 eV on Pu.", "By direction, the solution came to 1.30 W/(m K) along a, 1.03 along b and 1.15 along c, and its principal values are 1.03, 1.14 and 1.40. The lowest lies along b.", "The heat capacity is 2.69 MJ/(m³ K). In displacements as large as classical thermal motion's, the cubic forces are 26% of the harmonic ones. The strongest bonds set that figure, which says little of a loosely held atom. Over all the modes, most of which carry little heat, the phonons' widths are on average 24.2% of their frequencies, and would be 7.3% without four-phonon scattering. Four-phonon collisions make 32% of the scattering of those that carry the heat.", "Half of the heat is carried by phonons below 38 cm⁻¹, and nine tenths below 148, in a spectrum that reaches 3572 and whose widest gap runs from 1734 to 2984. Half is carried by free paths of over 3.2 nm, in modes that hold 0.66% of the heat capacity. Half is carried by phonons that are faster than 1.8 km/s, and half by those that live longer than 1.6 ps. These medians follow whichever modes still carry the heat, so more scattering can raise them.", "By frequency, in steps of 50 cm⁻¹ from zero, the shares of the heat are 68, 18, 4, 3, 2 and 1%, with 4% above 300. By branch, counted from the lowest at each wavevector, the first 6 carry 23, 24, 22, 4, 7 and 1%, and the other 102 together 19%.", "These are the 8 modes with the largest shares of the heat on this mesh of 125 wavevectors, each with its number of equivalent wavevectors, its frequency, speed and lifetime, and their joint share: branch 3 at q = (0, 1/5, 0), ×2, 31 cm⁻¹, 3.6 km/s, 3.5 ps, 4.8%; branch 3 at q = (1/5, 0, −1/5), ×2, 38 cm⁻¹, 3.4 km/s, 2.9 ps, 4.3%; branch 1 at q = (0, 1/5, 0), ×2, 14 cm⁻¹, 1.8 km/s, 9.6 ps, 3.1%; branch 2 at q = (0, 0, 1/5), ×2, 23 cm⁻¹, 2.2 km/s, 5.2 ps, 3.0%; branch 3 at q = (0, 0, 1/5), ×2, 40 cm⁻¹, 3.5 km/s, 1.9 ps, 2.9%; branch 2 at q = (1/5, 1/5, −1/5), ×4, 30 cm⁻¹, 2.2 km/s, 2.8 ps, 2.8%; branch 1 at q = (0, 1/5, 1/5), ×4, 26 cm⁻¹, 1.9 km/s, 3.7 ps, 2.7%; branch 2 at q = (0, 1/5, 0), ×2, 17 cm⁻¹, 2.1 km/s, 5.0 ps, 2.2%. The modes nearest Γ also stand for the longer waves that the mesh misses, so their shares, and those of the lowest frequencies, depend on the mesh. The four-phonon rates are sampled at random, so the lifetime and share of a mode that is scattered mostly that way can be far off.", "It would be 12% higher without four-phonon scattering, the same with one isotope of each element, and the same by relaxation times, which treat every collision as resisting the flow. Tunnelling between modes gives 80% of it, or 0.95 W/(m K), which is left out of the shares of the heat above. Our own correction for the longest sound waves, which phono3py's mesh samples poorly, gives 4% of the conductivity. In grains of 100 nm, whose walls scatter every phonon, it is 1.18 W/(m K), or 99% as much. That includes 0.96 W/(m K) of tunnelling, which was calculated again with the walls' scattering added to the modes' widths. Of the heat in those grains, tunnelling aside, half is carried below 39 cm⁻¹ and nine tenths below 158, and the lowest three branches carry 68%. With tunnelling, the conductivity within such a grain is 1.29 W/(m K) along a, 1.02 along b and 1.13 along c. Tunnelling isn't calculated again for the mean values without four-phonon scattering and with one isotope of each element, but is held at 0.95 W/(m K).", "By the fitted force constants, the lowest optical mode at Γ is 48 cm⁻¹, with 55% of its kinetic energy on Pu, 29% on O and 15% on K; and the lowest mode of the waves that double the cell, at q = (1/2, 0, 0), is 31 cm⁻¹, with 61% of its kinetic energy on Pu, 24% on O and 14% on K (12% on K1). Under 40 cm⁻¹ the fit can be off by tens of cm⁻¹, and can hide a weak instability. A mode can be low because its atoms are heavy, so these shares needn't show which atom is held most loosely.", "At 600 K its phonons are strongly damped. Heat then also shifts their frequencies, which is left out, and can change the value by a third or more. The widths and the four-phonon share may be too high, and the conductivity too low, since the crystal has stiff bonds, with phonons up to 3572 cm⁻¹, and where such bonds swing, as in a molecular ion, this method can overstate four-phonon scattering. Hydrogen's zero-point motion is large, and its effect on the force constants is left out. In our test, r²SCAN gave LiH 1.5 times its measured conductivity, and NaH 3 times a pressed pellet's.", "A separate calculation of its harmonic spectrum, by frozen waves, found no imaginary mode at its own wavevectors.", "The remaining notes are on the crystal's structure and ground state.", "The ground state's moments on plutonium are the spins alone, without the orbital moments that spin–orbit coupling brings. The real moments on plutonium, and their order, may be quite different, or they may vanish.", "The magnetic order is undecided, since the lowest states are too close to rank with confidence."]}, "run_times": {"this_property": ["Drawing of randomly displaced supercells: 5 s on 4 vCPUs (AMD EPYC).", "r²SCAN single point, 74 runs (spin-polarised): from 1.8 min (108 atoms, 4 k-points) to 17 min (180 atoms, 6 k-points) on 16 vCPUs (AMD EPYC), summing to 7.1 h.", "PBEsol+U single point, 2 runs (36 atoms, 3×3×3 k-mesh, spin-polarised): 42 to 46 s each on 4 vCPUs (AMD EPYC).", "PBEsol+U single point (36 atoms, 90 k-points, spin-polarised): 47 s on 16 vCPUs (AMD EPYC).", "PBEsol+U search for the lowest filling of the orbitals (36 atoms, 8 k-points, spin-polarised, light settings): 23 s on 4 vCPUs (AMD EPYC).", "PBEsol+U relaxation (36 atoms, 3×3×3 k-mesh, spin-polarised, 9 steps): 1.9 min on 16 vCPUs (AMD EPYC).", "PBEsol+U single point with band energies, 2 runs (36 atoms, 90 k-points, spin-polarised): 39 s (bands at 24 k-points) and 41 s (bands at 47 k-points) on 16 vCPUs (AMD EPYC).", "PBEsol+U DFPT permittivity and Born charges with their ground state (36 atoms, 32 k-points, 32-point k-mesh for the field's response in a reduced basis, spin-polarised): 5.7 min on 16 vCPUs (AMD EPYC).", "phono3py and FourPhonon, phonon Boltzmann transport with three-phonon scattering and randomly sampled four-phonon processes, after a fit of force constants to given forces (36 atoms, 125 three-phonon q-points): 13 min on 16 vCPUs (AMD EPYC).", "Together these used 119 vCPU-hours."]}}